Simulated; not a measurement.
{"material": "amorphous Zn₅₂In₂₆Sn₁₅Si₇ oxide", "family": "amorphous oxide semiconductors", "design": {"base": "Zn", "second": "Si", "second_percent": 7, "third": "In", "third_percent": 26, "fourth": "Sn", "fourth_percent": 15}, "nominal_atomic_percent": {"In": 11.06, "O": 57.45, "Si": 2.98, "Sn": 6.38, "Zn": 22.13}, "method": "One cell of this glass, which learned potentials quenched from the melt and DFT then relaxed. One cell's values scatter about the glass's. Springs kept the hot anions from pairing. So fast a quench leaves more disorder than a real glass has, and the composition may really crystallise or unmix. VASP then calculated the cells in r²SCAN+rVV10 at one k-point, without spin. A cell counts as relaxed if no force is over 0.15 eV/Å. A learned potential proposes how the ions follow a strain or a field, and directions in which it slides are pinned. That can leave one cell's modulus a fifth too high. The moduli are Voigt's averages, an upper bound. Neighbours are counted within 1.32 times the cation's usual distance to its three nearest anions, and their means are over the cations. The mean bond length averages each kind of bond's median. The formation energy is from the elements' crystals and molecules, whose runs had their own cutoff and k-meshes, with no correction. The electrons' responses are plain r²SCAN's. ε∞ is from our DFT code, by perturbation theory on a 3×3×3 mesh, with the cells as VASP had relaxed them. The ions' part of κ is VASP's, with Born charges from a finite field at one k-point. The spectrum is VASP's, of independent electrons on a 3×3×3 mesh, with the empty bands raised by HSE06's shift. Tauc's line is fitted where α is 30,000 to 200,000 per cm, and no gap is given where it ends well below the cells' lowest transitions. The index is at 633 nm, from our DFT code's ε∞, with that spectrum's dispersion.", "check_against_measurements": {"summary": "Against measurements on dense films and bulk glasses of oxides and oxynitrides, this method's mean error, and its root-mean-square error in a change, were: density 1% low and 5% (45 cases); Young's modulus 18% low and 21% (29 cases); index 1% high and 3% (34 cases); dielectric constant κ 3% low and 37% (76 cases); Tauc gap 13% low and 23% (31 cases, and 1 with no value). Over amorphous materials of all sorts, they were 1% high and 2% for 50 bond lengths, and 1% high and 13% for 53 coordination numbers. No formation energy or thermal conductivity was compared. Those cases had ε∞ from VASP's finite field at one k-point, so the index and κ with our DFT code's ε∞ haven't been compared with measurements.", "properties": {"density": {"bar": "met", "least_change_taken_as_resolved": "12%"}, "Young's modulus": {"bar": "missed, with an error in a change of 21% (23% among films), against a bar of 11% and 64% for predicting no change", "least_change_taken_as_resolved": "26%"}, "refractive index": {"bar": "missed, with an error in a change of 4.1% among films, against a bar of 3.5% and 19% for predicting no change", "least_change_taken_as_resolved": "7%"}, "dielectric constant κ": {"bar": "missed, with an error in a change of 37% (45% among films), against a bar of 15% and 90% for predicting no change", "least_change_taken_as_resolved": "57%"}, "mean bond length": {"bar": "missed, with an error in a change of 2.7% among films, against a bar of 2% and 22% for predicting no change", "least_change_taken_as_resolved": "4%"}, "mean coordination number": {"bar": "missed, with an error in a change of 13% (15% among films), against a bar of 10% and 69% for predicting no change", "least_change_taken_as_resolved": "17%"}}}, "atoms_in_the_cell": {"In": 10, "O": 57, "Si": 3, "Sn": 7, "Zn": 22}, "density_g_per_cm3": 6.049, "youngs_modulus_gpa": 110.345, "mean_coordination": 4.881, "mean_bond_length_angstrom": 2.039, "formation_energy_ev_per_atom": -1.793, "static_dielectric_constant": 15.162, "refractive_index": 2.103, "bulk_modulus_gpa": 116.294, "shear_modulus_gpa": 41.116, "electronic_dielectric_constant": 4.191, "hse06_gap_between_levels_at_gamma_ev": 2.47, "failures": [], "structure_from_the_learned_potential": {"cubic_cell_side_angstrom": 10.67, "positions_angstrom": {"In": [[1.473, 2.339, 7.789], [4.238, 0.555, 2.986], [0.142, 2.575, 2.905], [0.197, 9.815, 8.115], [5.833, 5.427, 5.492], [0.332, 5.516, 7.592], [5.98, 8.544, 4.448], [3.876, 7.32, 2.572], [8.921, 10.462, 5.083], [3.819, 3.592, 1.924]], "O": [[4.338, 7.838, 5.792], [4.886, 10.443, 5.112], [7.992, 3.684, 10.247], [6.526, 1.233, 3.997], [2.154, 10.275, 0.964], [1.232, 6.516, 5.977], [3.806, 4.685, 5.891], [0.902, 6.104, 9.431], [10.152, 0.41, 9.796], [6.132, 3.764, 1.887], [1.972, 7.9, 3.445], [10.522, 8.41, 1.561], [4.3, 9.615, 10.34], [2.368, 4.145, 8.446], [9.259, 1.853, 4.393], [10.647, 0.944, 6.853], [0.827, 4.267, 3.864], [0.493, 3.734, 6.506], [9.13, 3.758, 2.436], [5.581, 6.543, 3.703], [5.475, 2.097, 6.303], [9.598, 8.366, 9.334], [2.961, 5.454, 2.792], [7.383, 4.246, 4.585], [4.917, 9.244, 2.629], [0.3, 5.415, 1.116], [8.157, 6.256, 2.162], [7.279, 0.174, 6.352], [5.341, 6.998, 0.975], [10.576, 0.736, 1.83], [7.089, 8.464, 8.675], [1.658, 8.955, 9.424], [7.699, 1.453, 1.609], [1.891, 9.519, 6.643], [7.891, 9.085, 3.853], [5.318, 2.453, 9.3], [3.943, 2.514, 3.616], [9.008, 5.818, 7.323], [9.588, 8.954, 6.589], [10.072, 6.734, 3.865], [0.269, 2.944, 9.697], [7.741, 8.917, 0.548], [3.472, 4.672, 0.182], [4.133, 6.772, 8.529], [2.695, 1.531, 6.304], [7.502, 0.875, 9.75], [4.695, 1.564, 1.089], [6.024, 4.859, 7.559], [2.215, 0.273, 3.591], [5.04, 9.954, 7.834], [1.707, 2.824, 1.27], [6.727, 7.386, 6.215], [8.329, 2.937, 7.626], [8.014, 6.382, 10.079], [2.723, 7.701, 0.696], [2.352, 1.105, 9.305], [0.026, 9.703, 4.346]], "Si": [[8.13, 7.971, 9.895], [2.763, 9.133, 10.578], [6.057, 0.852, 5.495]], "Sn": [[5.304, 7.993, 7.575], [1.027, 1.231, 0.136], [1.014, 9.667, 2.61], [1.024, 6.047, 2.869], [7.578, 2.716, 3.21], [6.52, 2.391, 0.254], [1.534, 4.438, 10.379]], "Zn": [[6.362, 5.731, 1.996], [5.774, 8.925, 0.842], [8.412, 7.585, 7.143], [2.497, 7.913, 5.774], [7.829, 4.945, 8.601], [4.03, 6.453, 10.38], [6.829, 10.564, 8.314], [6.409, 2.901, 7.76], [4.068, 4.836, 7.937], [8.701, 0.083, 0.559], [3.571, 10.536, 6.799], [8.795, 8.042, 2.48], [9.532, 2.665, 6.189], [8.787, 5.322, 3.798], [8.893, 5.032, 0.786], [9.072, 2.188, 9.239], [3.846, 2.796, 5.459], [10.584, 7.906, 5.285], [0.396, 7.622, 10.492], [4.188, 0.954, 9.897], [1.337, 0.322, 5.389], [1.937, 4.683, 5.364]]}}, "structure_relaxed_by_dft": {"cubic_cell_side_angstrom": 10.661, "positions_angstrom": {"In": [[1.464, 2.338, 7.784], [4.209, 0.551, 2.977], [0.171, 2.547, 2.91], [0.202, 9.81, 8.099], [5.845, 5.41, 5.491], [0.316, 5.536, 7.573], [5.964, 8.545, 4.45], [3.876, 7.311, 2.565], [8.902, 10.457, 5.078], [3.816, 3.577, 1.923]], "O": [[4.317, 7.892, 5.78], [4.855, 10.461, 5.087], [7.99, 3.672, 10.238], [6.564, 1.216, 4.008], [2.158, 10.265, 0.967], [1.237, 6.523, 5.969], [3.817, 4.692, 5.888], [0.882, 6.087, 9.423], [10.142, 0.412, 9.77], [6.131, 3.757, 1.885], [1.987, 7.917, 3.462], [10.518, 8.4, 1.563], [4.302, 9.597, 10.323], [2.395, 4.106, 8.467], [9.278, 1.838, 4.387], [10.627, 0.952, 6.854], [0.853, 4.229, 3.873], [0.487, 3.745, 6.521], [9.149, 3.74, 2.438], [5.577, 6.535, 3.709], [5.474, 2.098, 6.303], [9.594, 8.372, 9.326], [2.966, 5.449, 2.805], [7.384, 4.225, 4.586], [4.908, 9.243, 2.629], [0.321, 5.399, 1.131], [8.162, 6.246, 2.157], [7.255, 0.142, 6.351], [5.342, 7.001, 0.98], [10.542, 0.724, 1.812], [7.068, 8.457, 8.678], [1.652, 8.948, 9.414], [7.687, 1.441, 1.606], [1.86, 9.516, 6.618], [7.877, 9.074, 3.851], [5.298, 2.477, 9.295], [3.991, 2.512, 3.617], [8.985, 5.819, 7.302], [9.562, 8.964, 6.591], [10.072, 6.713, 3.873], [0.266, 2.944, 9.7], [7.744, 8.913, 0.559], [3.473, 4.68, 0.203], [4.122, 6.757, 8.516], [2.682, 1.541, 6.294], [7.477, 0.87, 9.746], [4.682, 1.549, 1.079], [6.033, 4.852, 7.557], [2.163, 0.348, 3.569], [5.021, 9.966, 7.824], [1.725, 2.803, 1.271], [6.699, 7.381, 6.211], [8.33, 2.931, 7.616], [8.017, 6.376, 10.071], [2.714, 7.69, 0.703], [2.34, 1.084, 9.283], [0.008, 9.688, 4.335]], "Si": [[8.125, 7.97, 9.889], [2.762, 9.121, 10.567], [6.047, 0.847, 5.493]], "Sn": [[5.273, 8.001, 7.568], [1.025, 1.224, 0.132], [1.004, 9.668, 2.609], [1.031, 6.02, 2.894], [7.59, 2.701, 3.202], [6.506, 2.385, 0.255], [1.541, 4.431, 10.371]], "Zn": [[6.363, 5.728, 1.996], [5.781, 8.932, 0.849], [8.383, 7.588, 7.133], [2.474, 7.946, 5.661], [7.825, 4.94, 8.6], [4.043, 6.447, 10.366], [6.83, 10.534, 8.309], [6.414, 2.886, 7.761], [4.078, 4.813, 7.938], [8.708, 0.082, 0.563], [3.549, 10.526, 6.77], [8.791, 8.031, 2.484], [9.522, 2.678, 6.171], [8.784, 5.305, 3.789], [8.911, 5.023, 0.783], [9.067, 2.167, 9.224], [3.846, 2.801, 5.46], [10.557, 7.901, 5.296], [0.399, 7.612, 10.489], [4.185, 0.952, 9.853], [1.306, 0.344, 5.376], [1.945, 4.672, 5.384]]}}, "run_times": ["r²SCAN response to a field in our DFT code, 4 runs (99 to 103 atoms): 28 to 44 s each on one H100."]}